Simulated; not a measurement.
{"formula": "Ti6Pt7Al16", "space_group": "Fm-3m", "property": "surface energy and work function", "of": {"face": "(1 1 1)", "terminations": ["3 Ti, with 3 Al at 0.08 Å beneath it as cut", "3 Al, with Al at 0.73 Å beneath it as cut"]}, "method": {"name": "r²SCAN on a slab", "program": "dft", "known_error": "In our r²SCAN tests, work functions were 0.2 eV too low on average and up to 0.7 (37 faces of 16 crystals), and five elements' mean surface energies within 21% of measurement; compounds' are untested."}, "notes": ["The surface stress is rough: in our test on one face of a metal, it went from 0.8 to 1.9 N/m with the mesh and the thickness.", "The cut breaks 18.7 Al–Al (2.75 to 3.06 Å), 18.7 Ti–Al (2.77 to 3.25 Å), 10.9 Pt–Al (2.48 to 2.67 Å) and 9.4 Ti–Pt (3.18 Å) bonds per nm², for the two new faces together.", "The slab's two sides differ, so its energy and stress are their means, and any pair of numbers is in the order of the terminations.", "The slab is bare and stoichiometric. A learned potential (PET-OMat) chose its cut and starting positions, from which r²SCAN relaxed it, with its middle held. A reconstruction may have been missed, and no other thickness was tried.", "The values leave out spin–orbit coupling."], "values": {"mean_surface_energy_J_per_m2": 1.55, "work_function_eV": [4.31, 4.64], "mean_tensile_surface_stress_averaged_over_directions_N_per_m": 2.3, "outer_atoms_move_out_from_slab_middle_A": [{"Ti": -0.19}, {"Al": -0.15}]}, "structure": {"cell": {"a": 12.159}, "sites": [["Ti", "24e", 0.3269, 0, 0], ["Pt", "4a", 0, 0, 0], ["Pt", "24d", 0, 0.25, 0.25], ["Al", "32f", 0.1201, 0.1201, 0.1201], ["Al", "32f", 0.3389, 0.3389, 0.3389]], "relaxed_in": "r²SCAN", "starting_structure": "a calculated one from the Materials Project", "slab": {"atoms": 58, "thickness_A": 14.0, "surface_cell": {"a": 8.6, "b": 8.6, "gamma": 120.0}}}, "ground_state": {"method": "r²SCAN", "program": "dft", "energy_above_hull_meV_per_atom": 0, "magnetic_order": "none"}, "run_times": {"this_property": ["The learned potential PET-OMat, first guess at the structure, which DFT may not use (29 atoms): 11 s on 4 vCPUs (AMD EPYC).", "The learned potential PET-OMat, screening and relaxations of candidate slabs, 4 runs: from 76 s (at most 112 atoms, 1 face) to 3.5 min (at most 200 atoms, 3 faces) on 16 vCPUs (AMD EPYC), summing to 8.6 min.", "r²SCAN relaxation in a fixed cell, 5 runs (cell with vacuum): from 38 s (58 atoms, 25 k-points, 6 steps) to 2.7 min (87 atoms, 15 k-points, 8 steps) on 16 vCPUs (AMD EPYC), summing to 6.7 min.", "r²SCAN single point, 8 runs: from 44 s (58 atoms, 49 k-points, cell with vacuum) to 2.6 min (87 atoms, 35 k-points, cell with vacuum) on 16 vCPUs (AMD EPYC), summing to 9.9 min.", "Together these used 6.7 vCPU-hours.", "These runs were for 5 cuts of its faces together."]}}